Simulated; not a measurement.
{"formula": "C4H12F10N2Th2", "space_group": "P2_1/c", "property": "band gap under pressure", "method": {"name": "r²SCAN+rVV10, from cells of slightly less and more volume with the shape and atoms relaxed, at 0 K", "program": "dft", "known_error": "In our tests of r²SCAN on nine mostly stiff crystals without moments, the gap's dE/d ln V was on average 1.0 eV from the measured one and its dE/dP 7 meV per GPa, though a soft crystal's error per GPa can be many times that."}, "notes": ["Its molecules, chains or layers are only weakly bound to one another, so the modulus, and any slope per GPa, is rough.", "The slopes leave out spin–orbit coupling, which can change them.", "The remaining notes are on the crystal's structure and ground state.", "The gap in r²SCAN+rVV10 is typically 20 to 30% too narrow, by our tests.", "With spin–orbit coupling a gap in r²SCAN+rVV10 is usually too narrow, so it needn't be nearer the real one than the gap without."], "caution": "Some of these results are doubtful; see the notes after them.", "structure": {"cell": {"a": 8.835, "b": 7.208, "c": 8.928, "beta": 104.89}, "sites": [["N", "4e", 0.0822, 0.1627, 0.071], ["H", "4e", 0.0061, 0.7389, 0.9657], ["H", "4e", -0.0023, 0.0869, 0.2639], ["H", "4e", 0.1295, 0.5727, 0.7124], ["H", "4e", 0.149, 0.1921, 0.864], ["H", "4e", 0.184, 0.2274, 0.133], ["H", "4e", 0.2117, 0.513, 0.4636], ["Th", "4e", 0.4289, 0.6466, 0.1544], ["C", "4e", 0.0303, 0.0188, 0.1677], ["C", "4e", 0.1126, 0.0801, 0.9281], ["F", "4e", 0.1631, 0.6443, 0.0816], ["F", "4e", 0.3492, 0.1539, 0.7377], ["F", "4e", 0.3624, 0.0777, 0.4555], ["F", "4e", 0.3753, 0.5342, 0.676], ["F", "4e", 0.388, 0.7038, 0.4031]], "relaxed_in": "r²SCAN+rVV10", "starting_structure": "a measured one from the Crystallography Open Database"}, "values": {"gap_slope_with_pressure_meV_per_GPa": -6.7, "gap_slope_with_log_volume_eV": 0.37, "least_direct_gap_slope_with_log_volume_eV": 0.3, "hydrostatic_bulk_modulus_GPa": 54.8}, "ground_state": {"method": "r²SCAN+rVV10", "program": "dft", "energy_above_hull_meV_per_atom": 47, "band_gap_eV": 7.28, "band_gap_with_spin_orbit_eV": 7.18, "magnetic_order": "none"}, "notes_on_the_results": {"notes": ["With 2% less and more volume (steps of 0.02 in ln V), and the shape and atoms relaxed, the pressure changes by +1.14 and −1.06 GPa, which is a bulk modulus of 54.8 GPa. Each 1% of volume changes a by 0.38%, b by 0.39% and c by 0.25%, and the angles too.", "The r²SCAN+rVV10 gap changes by −8 meV when squeezed and by +6 meV when stretched, so dE/d ln V is 0.37 eV and dE/dP is −6.7 meV per GPa.", "The least direct gap changes by −7 meV when squeezed and by +5 meV when stretched, so its dE/d ln V is 0.30 eV and its dE/dP is −5.4 meV per GPa.", "A slope of under 1 eV in the volume is within the method's error, so even its sign is unsure.", "The remaining notes are on the crystal's structure and ground state.", "The ground state's band edges weren't searched for again with spin–orbit coupling, so its gap with that may be too wide."]}, "run_times": {"this_property": ["r²SCAN+rVV10 relaxation in a fixed cell, 9 runs (60 atoms, 80 k-points): from 26 s (1 step) to 2.3 min (7 steps) on 16 vCPUs, summing to 9.6 min.", "r²SCAN+rVV10 single point with band energies, 3 runs (60 atoms, 24 k-points): from 14 s (bands at 46 k-points) to 25 s (bands at 42 k-points) on 16 vCPUs (AMD EPYC), summing to 63 s.", "Together these used 2.8 vCPU-hours."]}}